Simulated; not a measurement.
{"material": "ErAu on Ga₂AsSb(001)", "family": "metallic compounds on III–V and II–VI semiconductors", "design": {"semiconductor": "Ga2AsSb", "face": "(001)", "contact": "ErAu"}, "name": "ErAu on Ga₂AsSb(001)", "semiconductor": "Ga2AsSb", "semiconductor_face": "(001)", "contact": "ErAu", "contact_structure": "relaxed from COD 1510124", "contact_space_group": "Pm-3m", "spin": "none, so any magnetic order is left out", "terminating_element": null, "segregated_element": null, "method": "Periodic cells of alternating semiconductor and contact, each with two interfaces and its own orientation of the contact, which takes the strain. The learned potential PET-MAD chose each cell's endings and arrangement. Our DFT code then relaxed all but the semiconductor's middle in r²SCAN (PAW, 480 eV). That build's own runs of the bulk crystals set its energies and levels against tables of the crystals' lattices, energies of formation and HSE06 band edges. The potential searched cell 3 twice, on slabs with 6 and with 12 Å of the contact, and the first structure was kept unless the second was over 0.02 J/m² lower by that potential. A barrier joins r²SCAN's Fermi level to the bulk's HSE06 band edges through the electrostatic potential in that middle, with spin–orbit coupling in the valence edge. It and the interface energy are means of the cell's two interfaces. The interface energy is against the bulk semiconductor and the strained contact, whose strain energy is the learned potential's, at the chemical potentials given, which are in the middle of any range that is left free, and against the pure element for any added atoms. That with no reservoir has each cell at the potentials that favour it least, of those that the two crystals allow with the difference between the two mixed elements held as given. A relaxation has settled once its forces are under 0.12 eV/Å and the next step promises under 0.03 eV, or once they are under 0.35 eV/Å and two steps have gained under 0.03 eV.", "check_against_measurements": {"summary": "This method failed its comparison with measurements on such contacts. Against 47 published barriers of cleanly laid contacts on III–V crystals, nearly all pure metals and two on an antimony-covered face, it was 0.30 eV off (root mean square), and 0.19 eV too low on average. The difference between two contacts on one crystal was 0.22 eV off, which is worse than the 0.17 eV of predicting none, though the difference between two semiconductors under one metal did beat that. These compounds, the ordered alloys and interface energies are unchecked. So these values are this method's, and aren't known to be a real contact's.", "properties": {}}, "notes": ["arsenic's chemical potential is against its layers as r²SCAN relaxed them, which lie much further apart than in grey arsenic", "the 4f electrons of Er are held in the core, as for a trivalent atom", "every interface is clean and at 0 K; the search lets the outer 3 to 4 Å of each crystal mix, which for a reactive metal can take up most or all of the contact, as that may be only 11 Å thick", "the search is short and can miss the lowest arrangement, and the barriers have no image lowering or band bending", "the k-mesh is shifted to leave out the zone's centre, so states at a band's very edge aren't sampled; a negative barrier means that the Fermi level lies in the band, and its size is rough", "VASP supplied the band edges' small steps from the k-mesh to the true extrema, and the spin–orbit shift", "the learned potential was given Y in place of Er", "the two mixed elements' chemical potentials differ as the energies of formation of GaAs and GaSb do, or as nearly as the contact allows", "Ga₂AsSb is an ordered crystal, which stands for the alloy with equal parts", "a parent compound's calculated gap is 0.2 to 0.4 eV too narrow, so this crystal's is probably narrower than the real alloy's"], "caution": "Some of these results are doubtful; see the notes after them.", "electron_barrier_eV": -0.11, "hole_barrier_eV": 0.52, "hse06_band_gap_eV": 0.41, "interface_energy_J_per_m2": -0.15, "interface_energy_with_no_reservoir_J_per_m2": 0.52, "values_are": "means over the cells", "cells_without_a_result": 0, "barrier_standard_error_eV": 0.08, "barrier_standard_error_is": "from the 0.14 eV by which such a contact's cells usually scatter", "chemical_potentials_against_the_elements_eV": {"Ga": -0.2, "As": -0.63, "Sb": -0.2, "Er": -0.94, "Au": -0.94}, "cells": [{"contact_face": "(100)", "contact_strains_percent": [5.6, 5.6], "area_angstrom2": 69.7, "formula": "As21Au20Er26Ga31Sb16", "electron_barrier_eV": -0.25, "hole_barrier_eV": 0.66, "interface_energy_J_per_m2": -0.2, "rough_electron_barriers_at_the_semiconductors_upper_and_lower_faces_from_the_field_in_its_middle_eV": [-0.31, -0.2], "k_mesh": [4, 4, 1], "largest_force_eV_per_angstrom": 0.074, "relaxation_settled": true, "thickest_mixed_layer_angstrom": 5.1, "contact_atoms": 46, "contact_atoms_over_3.6_angstrom_from_the_semiconductors": 22, "structure_from_the_learned_potential": {"lattice_angstrom": [[8.351, 0.0, 0.0], [0.0, 8.351, 0.0], [1.517, -2.704, 40.772]], "species": ["Au", "Au", "Au", "Au", "Au", "As", "As", "As", "Er", "Er", "Er", "Er", "As", "Ga", "Ga", "Ga", "Er", "Er", "Sb", "Sb", "Sb", "Sb", "Ga", "Ga", "Ga", "Ga", "As", "As", "As", "As", "Ga", "Ga", "Ga", "Ga", "Sb", "Sb", "Sb", "Sb", "Ga", "Ga", "Ga", "Ga", "As", "As", "As", "As", "Ga", "Ga", "Ga", "Ga", "Sb", "Sb", "Sb", "Sb", "Ga", "Ga", "Ga", "Ga", "As", "As", "As", "As", "Ga", "Ga", "Ga", "Ga", "Sb", "Sb", "Sb", "Sb", "Er", "Ga", "Ga", "Ga", "Ga", "As", "As", "As", "As", "Er", "Er", "Er", "Er", "Au", "Au", "Au", "Au", "As", "Au", "Er", "Er", "Er", "Er", "Er", "Au", "Au", "Au", "Au", "Au", "Er", "Er", "Er", "Er", "Er", "Au", "Au", "Au", "Au", "Au", "Er", "Er", "Er", "Er", "Er"], "cartesian_positions_angstrom": [[6.006, 7.021, -16.413], [8.725, 0.228, -16.565], [1.957, 5.557, -16.531], [3.822, 2.25, -16.497], [7.348, 4.189, -16.373], [2.306, 8.337, -14.69], [6.363, 8.328, -13.966], [2.223, 4.051, -14.344], [0.117, 2.049, -14.076], [8.406, 6.227, -14.206], [4.222, 6.198, -14.016], [4.289, 2.004, -13.663], [6.341, 4.113, -13.846], [2.006, 1.232, -11.82], [2.031, 7.199, -12.021], [6.256, 8.255, -11.399], [2.023, 4.208, -11.479], [6.26, 4.196, -11.061], [8.239, 2.036, -10.332], [4.173, 6.327, -10.443], [8.295, 6.326, -10.369], [4.191, 2.062, -10.366], [0.068, 4.193, -8.663], [4.136, 4.218, -8.685], [4.162, 8.339, -8.669], [0.009, 8.343, -8.623], [6.251, 8.342, -7.297], [6.27, 4.18, -7.32], [2.094, 0.007, -7.287], [2.104, 4.196, -7.269], [6.261, 6.272, -5.902], [6.26, 2.078, -5.91], [2.09, 6.298, -5.886], [2.091, 2.079, -5.894], [8.351, 6.264, -4.326], [0.0, 2.088, -4.326], [4.176, 6.264, -4.326], [4.176, 2.088, -4.326], [0.0, 0.0, -2.748], [0.0, 4.176, -2.748], [4.176, 0.0, -2.748], [4.176, 4.176, -2.748], [6.264, 8.351, -1.374], [6.264, 4.176, -1.374], [2.088, 0.0, -1.374], [2.088, 4.176, -1.374], [6.264, 6.264, 0.0], [6.264, 2.088, 0.0], [2.088, 6.264, 0.0], [2.088, 2.088, 0.0], [8.351, 6.264, 1.579], [0.0, 2.088, 1.579], [4.176, 6.264, 1.579], [4.176, 2.088, 1.579], [0.0, 0.0, 3.158], [0.0, 4.176, 3.158], [4.176, 0.0, 3.158], [4.176, 4.176, 3.158], [6.264, 8.351, 4.531], [6.264, 4.176, 4.531], [2.088, 0.0, 4.531], [2.088, 4.176, 4.531], [6.255, 6.258, 5.886], [6.245, 2.097, 5.886], [2.081, 6.254, 5.867], [2.104, 2.098, 5.913], [-0.022, 2.126, 7.526], [4.155, 6.16, 7.531], [0.002, 6.199, 7.542], [4.2, 2.075, 7.601], [6.251, 8.205, 8.944], [0.885, 0.022, 8.876], [3.269, 8.267, 8.942], [8.352, 4.151, 9.267], [4.159, 4.147, 9.302], [6.288, 4.144, 10.747], [2.038, 4.029, 10.772], [8.192, 0.166, 11.058], [4.335, 8.032, 11.141], [2.242, 1.364, 12.157], [8.121, 6.053, 12.475], [4.085, 5.368, 12.425], [6.022, 1.571, 12.462], [0.045, 3.164, 12.674], [5.84, 7.453, 14.29], [3.974, 2.73, 14.298], [6.453, 4.416, 14.437], [1.998, 6.18, 14.309], [0.081, 0.682, 14.373], [6.24, 1.803, 16.042], [2.93, 0.26, 15.75], [7.96, 6.655, 16.067], [4.271, 5.328, 16.053], [1.185, 3.404, 15.28], [0.524, 1.049, 17.472], [5.192, 7.794, 17.78], [2.071, 6.468, 17.933], [6.726, 4.388, 17.671], [3.594, 2.748, 17.434], [6.219, 1.97, 19.465], [2.816, 0.525, 19.457], [7.775, 6.993, 19.478], [4.414, 5.276, 19.542], [1.062, 3.762, 18.857], [0.222, 0.942, 21.188], [5.247, 7.82, 21.121], [2.011, 6.342, 21.12], [6.901, 4.572, 21.156], [3.98, 2.758, 21.266], [6.274, 2.009, 23.014], [2.785, 0.273, 22.989], [7.862, 7.006, 23.046], [4.629, 5.282, 23.111], [1.242, 3.606, 22.339]]}, "structure_relaxed_in_r2scan": {"lattice_angstrom": [[8.351, 0.0, 0.0], [0.0, 8.351, 0.0], [1.54, -2.66, 40.445]], "species": ["Au", "Au", "Au", "Au", "Au", "As", "As", "As", "Er", "Er", "Er", "Er", "As", "Ga", "Ga", "Ga", "Er", "Er", "Sb", "Sb", "Sb", "Sb", "Ga", "Ga", "Ga", "Ga", "As", "As", "As", "As", "Ga", "Ga", "Ga", "Ga", "Sb", "Sb", "Sb", "Sb", "Ga", "Ga", "Ga", "Ga", "As", "As", "As", "As", "Ga", "Ga", "Ga", "Ga", "Sb", "Sb", "Sb", "Sb", "Ga", "Ga", "Ga", "Ga", "As", "As", "As", "As", "Ga", "Ga", "Ga", "Ga", "Sb", "Sb", "Sb", "Sb", "Er", "Ga", "Ga", "Ga", "Ga", "As", "As", "As", "As", "Er", "Er", "Er", "Er", "Au", "Au", "Au", "Au", "As", "Au", "Er", "Er", "Er", "Er", "Er", "Au", "Au", "Au", "Au", "Au", "Er", "Er", "Er", "Er", "Er", "Au", "Au", "Au", "Au", "Au", "Er", "Er", "Er", "Er", "Er"], "cartesian_positions_angstrom": [[5.902, 6.957, -16.368], [8.767, 0.251, -16.506], [1.92, 5.516, -16.386], [3.848, 2.158, -16.458], [7.41, 4.112, -16.303], [2.244, 8.332, -14.6], [6.301, 8.372, -14.111], [2.144, 4.075, -14.213], [0.114, 2.045, -13.934], [8.355, 6.213, -14.115], [4.168, 6.186, -13.918], [4.198, 2.049, -13.652], [6.245, 4.107, -13.924], [2.038, 1.28, -11.755], [2.052, 7.24, -12.028], [6.274, 8.288, -11.587], [2.069, 4.23, -11.401], [6.254, 4.216, -11.193], [8.199, 2.057, -10.403], [4.224, 6.327, -10.503], [8.268, 6.334, -10.47], [4.267, 2.071, -10.395], [0.043, 4.204, -8.7], [4.192, 4.225, -8.704], [4.155, 8.34, -8.709], [0.011, 8.35, -8.689], [6.257, 8.334, -7.322], [6.291, 4.18, -7.292], [2.087, 0.005, -7.304], [2.115, 4.195, -7.29], [6.266, 6.268, -5.916], [6.266, 2.073, -5.926], [2.088, 6.283, -5.908], [2.09, 2.09, -5.915], [8.351, 6.264, -4.326], [0.0, 2.088, -4.326], [4.176, 6.264, -4.326], [4.176, 2.088, -4.326], [0.0, 0.0, -2.748], [0.0, 4.176, -2.748], [4.176, 0.0, -2.748], [4.176, 4.176, -2.748], [6.264, 8.351, -1.374], [6.264, 4.176, -1.374], [2.088, 0.0, -1.374], [2.088, 4.176, -1.374], [6.264, 6.264, 0.0], [6.264, 2.088, 0.0], [2.088, 6.264, 0.0], [2.088, 2.088, 0.0], [8.351, 6.264, 1.579], [0.0, 2.088, 1.579], [4.176, 6.264, 1.579], [4.176, 2.088, 1.579], [0.0, 0.0, 3.158], [0.0, 4.176, 3.158], [4.176, 0.0, 3.158], [4.176, 4.176, 3.158], [6.264, 8.351, 4.531], [6.264, 4.176, 4.531], [2.088, 0.0, 4.531], [2.088, 4.176, 4.531], [6.265, 6.264, 5.922], [6.267, 2.081, 5.916], [2.078, 6.25, 5.901], [2.108, 2.104, 5.954], [-0.018, 2.119, 7.563], [4.162, 6.177, 7.536], [-0.0, 6.19, 7.57], [4.228, 2.055, 7.604], [6.262, 8.153, 9.143], [0.886, 0.008, 8.93], [3.294, 8.274, 9.01], [8.37, 4.141, 9.352], [4.192, 4.137, 9.295], [6.266, 4.166, 10.8], [2.106, 3.954, 10.766], [8.195, 0.163, 11.125], [4.353, 8.028, 11.222], [2.248, 1.389, 12.22], [7.895, 6.112, 12.599], [3.977, 5.348, 12.515], [6.028, 1.623, 12.536], [0.051, 3.223, 12.722], [5.73, 7.553, 14.434], [3.962, 2.736, 14.286], [6.476, 4.444, 14.57], [1.886, 6.221, 14.273], [0.054, 0.711, 14.416], [6.202, 1.808, 16.051], [2.933, 0.264, 15.705], [7.93, 6.679, 16.044], [4.22, 5.338, 16.012], [1.205, 3.395, 15.292], [0.57, 1.109, 17.446], [5.183, 7.774, 17.745], [2.083, 6.5, 17.918], [6.67, 4.42, 17.683], [3.535, 2.755, 17.34], [6.246, 1.979, 19.413], [2.837, 0.566, 19.352], [7.774, 7.061, 19.37], [4.405, 5.296, 19.47], [1.038, 3.82, 18.775], [0.221, 0.944, 21.123], [5.228, 7.819, 20.878], [1.948, 6.369, 20.965], [7.005, 4.638, 20.96], [4.051, 2.754, 21.169], [6.322, 1.972, 22.879], [2.836, 0.274, 22.817], [7.906, 6.997, 22.896], [4.684, 5.218, 22.975], [1.265, 3.62, 22.211]]}}, {"contact_face": "(111)", "contact_strains_percent": [0.2, -3.6], "area_angstrom2": 104.6, "formula": "As30Au30Er37Ga49Sb24", "electron_barrier_eV": -0.07, "hole_barrier_eV": 0.48, "interface_energy_J_per_m2": -0.25, "rough_electron_barriers_at_the_semiconductors_upper_and_lower_faces_from_the_field_in_its_middle_eV": [-0.01, -0.12], "k_mesh": [4, 2, 1], "largest_force_eV_per_angstrom": 0.061, "relaxation_settled": true, "thickest_mixed_layer_angstrom": 2.7, "contact_atoms": 67, "contact_atoms_over_3.6_angstrom_from_the_semiconductors": 34, "structure_from_the_learned_potential": {"lattice_angstrom": [[-8.351, 0.0, 0.0], [-4.176, -12.527, 0.0], [0.138, -3.296, 39.818]], "species": ["Au", "Au", "Au", "Au", "Au", "Er", "Er", "Er", "Er", "Er", "Au", "Au", "Au", "Au", "Ga", "Au", "Er", "As", "As", "As", "As", "As", "As", "Er", "Er", "Er", "Er", "Er", "Ga", "Ga", "Ga", "Ga", "Ga", "Ga", "Sb", "Sb", "Sb", "Sb", "Sb", "Sb", "Ga", "Ga", "Ga", "Ga", "Ga", "Ga", "As", "As", "As", "As", "As", "As", "Ga", "Ga", "Ga", "Ga", "Ga", "Ga", "Sb", "Sb", "Sb", "Sb", "Sb", "Sb", "Ga", "Ga", "Ga", "Ga", "Ga", "Ga", "As", "As", "As", "As", "As", "As", "Ga", "Ga", "Ga", "Ga", "Ga", "Ga", "Sb", "Sb", "Sb", "Sb", "Sb", "Sb", "Ga", "Ga", "Ga", "Ga", "Ga", "Ga", "As", "As", "As", "As", "As", "As", "Ga", "Ga", "Ga", "Ga", "Ga", "Ga", "Sb", "Sb", "Sb", "Sb", "Sb", "Sb", "Ga", "Ga", "Ga", "Ga", "Ga", "Ga", "Er", "Er", "Er", "Er", "Er", "Er", "As", "As", "As", "As", "As", "As", "Au", "Au", "Au", "Au", "Au", "Er", "Er", "Er", "Er", "Er", "Au", "Au", "Au", "Au", "Au", "Er", "Er", "Er", "Er", "Er", "Au", "Au", "Au", "Au", "Au", "Er", "Er", "Er", "Er", "Er", "Au", "Au", "Au", "Au", "Au", "Er", "Er", "Er", "Er", "Er"], "cartesian_positions_angstrom": [[-5.14, -12.062, -18.704], [-4.898, -7.21, -18.523], [-4.921, -2.252, -18.546], [-8.882, -4.636, -17.94], [-8.893, -9.676, -17.33], [-2.462, -7.378, -16.801], [-2.384, -2.04, -17.003], [-5.888, -9.354, -16.791], [-5.943, -4.702, -16.737], [-5.911, -0.285, -16.369], [-7.932, -7.012, -16.216], [-7.345, -11.892, -16.129], [-7.981, -2.46, -16.201], [-11.481, -10.158, -16.066], [-4.643, -12.328, -16.263], [-2.922, -4.675, -16.082], [-8.53, -9.362, -14.312], [-5.954, -6.918, -14.394], [-5.951, -2.672, -14.393], [-10.298, -6.884, -14.026], [-1.964, -2.791, -14.133], [-6.154, -11.117, -13.74], [-10.377, -11.371, -13.546], [-4.05, -9.06, -13.456], [-8.225, -4.907, -13.609], [-3.944, -0.788, -13.377], [-8.32, -0.798, -13.444], [-4.06, -4.918, -13.313], [-6.32, -7.264, -11.88], [-6.267, -3.338, -11.85], [-10.44, -7.369, -11.602], [-6.431, -9.789, -11.622], [-2.007, -3.448, -11.63], [-10.377, -9.943, -11.446], [-4.172, -2.126, -10.498], [-8.293, -2.089, -10.491], [-8.335, -6.301, -10.392], [-4.249, -6.299, -10.379], [-4.279, -10.452, -10.178], [-8.33, -10.47, -9.992], [-4.174, -4.157, -8.725], [-8.324, -4.143, -8.75], [-8.365, -0.1, -8.659], [-4.191, -8.33, -8.624], [-4.186, -0.17, -8.607], [-8.318, -8.279, -8.571], [-10.443, -8.3, -7.274], [-2.071, -4.172, -7.358], [-6.244, -8.304, -7.231], [-6.257, -4.165, -7.334], [-10.457, -12.548, -7.281], [-6.264, -12.575, -7.274], [-10.44, -10.412, -5.908], [-10.441, -6.23, -5.903], [-6.264, -10.434, -5.901], [-6.261, -6.221, -5.888], [-6.269, -2.098, -5.899], [-2.083, -2.119, -5.899], [-8.351, -10.439, -4.326], [-8.351, -6.264, -4.326], [-4.176, -10.439, -4.326], [-4.176, -6.264, -4.326], [-4.176, -2.088, -4.326], [-8.351, -2.088, -4.326], [-8.351, -8.351, -2.748], [-8.351, -4.176, -2.748], [-4.176, -8.351, -2.748], [-4.176, -4.176, -2.748], [-8.351, -12.527, -2.748], [0.0, 0.0, -2.748], [-10.439, -8.351, -1.374], [-2.088, -4.176, -1.374], [-6.264, -8.351, -1.374], [-6.264, -4.176, -1.374], [-10.439, -12.527, -1.374], [-6.264, -12.527, -1.374], [-10.439, -10.439, 0.0], [-10.439, -6.264, 0.0], [-6.264, -10.439, 0.0], [-6.264, -6.264, 0.0], [-6.264, -2.088, 0.0], [-2.088, -2.088, 0.0], [-8.351, -10.439, 1.579], [-8.351, -6.264, 1.579], [-4.176, -10.439, 1.579], [-4.176, -6.264, 1.579], [-4.176, -2.088, 1.579], [-8.351, -2.088, 1.579], [-8.351, -8.351, 3.158], [-8.351, -4.176, 3.158], [-4.176, -8.351, 3.158], [-4.176, -4.176, 3.158], [-8.351, -12.527, 3.158], [0.0, 0.0, 3.158], [-10.439, -8.351, 4.531], [-2.088, -4.176, 4.531], [-6.264, -8.351, 4.531], [-6.264, -4.176, 4.531], [-10.439, -12.527, 4.531], [-6.264, -12.527, 4.531], [-10.466, -10.437, 5.898], [-10.471, -6.262, 5.897], [-6.293, -10.438, 5.891], [-6.296, -6.266, 5.894], [-6.291, -2.088, 5.894], [-2.113, -2.084, 5.891], [-4.213, -10.444, 7.592], [-4.178, -2.06, 7.602], [-8.361, -6.31, 7.608], [-8.371, -2.124, 7.604], [-4.201, -6.247, 7.607], [-8.348, -10.446, 7.615], [-11.254, -12.53, 8.677], [-2.917, -8.36, 8.704], [-2.949, -4.149, 8.796], [-7.132, -4.228, 8.804], [-7.169, -12.526, 8.944], [-7.167, -8.365, 8.946], [-5.73, -2.091, 10.422], [-9.918, -6.282, 10.457], [-9.859, -10.445, 10.416], [-5.664, -10.445, 10.579], [-1.49, -2.14, 10.519], [-5.672, -6.228, 10.539], [-12.07, -12.533, 11.122], [-3.73, -8.357, 11.154], [-3.766, -4.134, 11.294], [-7.958, -4.246, 11.299], [-3.908, -0.036, 11.483], [-8.082, -8.33, 11.485], [-1.683, -0.202, 13.089], [-5.874, -8.127, 13.116], [-11.046, -10.471, 13.13], [-6.195, -3.459, 13.195], [-2.073, -4.978, 13.263], [-3.602, -2.373, 13.717], [-7.782, -5.981, 13.773], [-8.004, -10.428, 13.712], [-7.243, -0.779, 13.761], [-3.075, -7.664, 13.836], [-5.031, -10.407, 14.729], [-4.912, -5.388, 15.139], [-9.173, -2.96, 15.075], [-4.818, -0.327, 15.494], [-8.995, -8.048, 15.62], [-5.983, -8.012, 16.094], [-2.051, -5.457, 16.257], [-6.335, -2.984, 16.168], [-1.76, -0.3, 16.034], [-10.681, -10.494, 16.174], [-7.585, -5.537, 17.238], [-3.444, -2.83, 16.826], [-7.519, -0.413, 17.637], [-7.645, -10.442, 16.832], [-3.284, -8.03, 17.535], [-5.055, -10.465, 18.455], [-8.751, -8.054, 18.511], [-4.8, -5.506, 18.324], [-9.161, -2.883, 18.247], [-4.538, -0.391, 18.308], [-6.151, -8.012, 20.029], [-2.099, -5.381, 19.605], [-6.224, -2.986, 19.15], [-1.902, -0.396, 19.845], [-10.449, -10.579, 19.274], [-7.22, -0.639, 20.692], [-7.799, -10.562, 20.763], [-3.181, -8.061, 20.599], [-7.631, -5.37, 20.62], [-3.665, -2.744, 20.731]]}, "structure_relaxed_in_r2scan": {"lattice_angstrom": [[-8.351, 0.0, 0.0], [-4.176, -12.527, 0.0], [0.13, -3.327, 39.456]], "species": ["Au", "Au", "Au", "Au", "Au", "Er", "Er", "Er", "Er", "Er", "Au", "Au", "Au", "Au", "Ga", "Au", "Er", "As", "As", "As", "As", "As", "As", "Er", "Er", "Er", "Er", "Er", "Ga", "Ga", "Ga", "Ga", "Ga", "Ga", "Sb", "Sb", "Sb", "Sb", "Sb", "Sb", "Ga", "Ga", "Ga", "Ga", "Ga", "Ga", "As", "As", "As", "As", "As", "As", "Ga", "Ga", "Ga", "Ga", "Ga", "Ga", "Sb", "Sb", "Sb", "Sb", "Sb", "Sb", "Ga", "Ga", "Ga", "Ga", "Ga", "Ga", "As", "As", "As", "As", "As", "As", "Ga", "Ga", "Ga", "Ga", "Ga", "Ga", "Sb", "Sb", "Sb", "Sb", "Sb", "Sb", "Ga", "Ga", "Ga", "Ga", "Ga", "Ga", "As", "As", "As", "As", "As", "As", "Ga", "Ga", "Ga", "Ga", "Ga", "Ga", "Sb", "Sb", "Sb", "Sb", "Sb", "Sb", "Ga", "Ga", "Ga", "Ga", "Ga", "Ga", "Er", "Er", "Er", "Er", "Er", "Er", "As", "As", "As", "As", "As", "As", "Au", "Au", "Au", "Au", "Au", "Er", "Er", "Er", "Er", "Er", "Au", "Au", "Au", "Au", "Au", "Er", "Er", "Er", "Er", "Er", "Au", "Au", "Au", "Au", "Au", "Er", "Er", "Er", "Er", "Er", "Au", "Au", "Au", "Au", "Au", "Er", "Er", "Er", "Er", "Er"], "cartesian_positions_angstrom": [[-5.223, -12.022, -18.549], [-4.896, -7.176, -18.407], [-4.918, -2.208, -18.416], [-8.887, -4.581, -17.902], [-8.884, -9.634, -17.394], [-2.414, -7.339, -16.823], [-2.34, -1.992, -16.961], [-5.903, -9.362, -16.776], [-6.002, -4.668, -16.736], [-5.935, -0.271, -16.343], [-7.964, -6.954, -16.152], [-7.385, -11.893, -16.145], [-7.986, -2.408, -16.137], [-11.454, -10.084, -16.087], [-4.634, -12.246, -16.124], [-3.017, -4.635, -16.167], [-8.591, -9.399, -14.426], [-5.956, -6.89, -14.344], [-5.994, -2.685, -14.289], [-10.3, -6.886, -14.033], [-1.954, -2.777, -14.112], [-6.173, -11.145, -13.736], [-10.407, -11.364, -13.586], [-4.089, -9.064, -13.552], [-8.234, -4.895, -13.692], [-3.957, -0.793, -13.44], [-8.303, -0.826, -13.406], [-4.045, -4.91, -13.424], [-6.3, -7.32, -11.876], [-6.261, -3.443, -11.766], [-10.426, -7.45, -11.638], [-6.364, -9.832, -11.586], [-2.0, -3.547, -11.612], [-10.39, -9.993, -11.468], [-4.152, -2.121, -10.567], [-8.311, -2.104, -10.503], [-8.338, -6.306, -10.445], [-4.211, -6.306, -10.446], [-4.242, -10.488, -10.133], [-8.32, -10.487, -10.017], [-4.184, -4.158, -8.775], [-8.323, -4.161, -8.757], [-8.374, -0.15, -8.656], [-4.181, -8.312, -8.649], [-4.181, -0.205, -8.651], [-8.312, -8.274, -8.607], [-10.435, -8.303, -7.281], [-2.082, -4.18, -7.36], [-6.241, -8.316, -7.242], [-6.253, -4.174, -7.327], [-10.452, -12.565, -7.287], [-6.273, -12.592, -7.27], [-10.438, -10.428, -5.926], [-10.441, -6.232, -5.912], [-6.263, -10.45, -5.915], [-6.259, -6.232, -5.897], [-6.269, -2.11, -5.906], [-2.085, -2.137, -5.905], [-8.351, -10.439, -4.326], [-8.351, -6.264, -4.326], [-4.176, -10.439, -4.326], [-4.176, -6.264, -4.326], [-4.176, -2.088, -4.326], [-8.351, -2.088, -4.326], [-8.351, -8.351, -2.748], [-8.351, -4.176, -2.748], [-4.176, -8.351, -2.748], [-4.176, -4.176, -2.748], [-8.351, -12.527, -2.748], [0.0, 0.0, -2.748], [-10.439, -8.351, -1.374], [-2.088, -4.176, -1.374], [-6.264, -8.351, -1.374], [-6.264, -4.176, -1.374], [-10.439, -12.527, -1.374], [-6.264, -12.527, -1.374], [-10.439, -10.439, 0.0], [-10.439, -6.264, 0.0], [-6.264, -10.439, 0.0], [-6.264, -6.264, 0.0], [-6.264, -2.088, 0.0], [-2.088, -2.088, 0.0], [-8.351, -10.439, 1.579], [-8.351, -6.264, 1.579], [-4.176, -10.439, 1.579], [-4.176, -6.264, 1.579], [-4.176, -2.088, 1.579], [-8.351, -2.088, 1.579], [-8.351, -8.351, 3.158], [-8.351, -4.176, 3.158], [-4.176, -8.351, 3.158], [-4.176, -4.176, 3.158], [-8.351, -12.527, 3.158], [0.0, 0.0, 3.158], [-10.439, -8.351, 4.531], [-2.088, -4.176, 4.531], [-6.264, -8.351, 4.531], [-6.264, -4.176, 4.531], [-10.439, -12.527, 4.531], [-6.264, -12.527, 4.531], [-10.439, -10.437, 5.941], [-10.447, -6.262, 5.931], [-6.291, -10.439, 5.93], [-6.285, -6.271, 5.925], [-6.265, -2.09, 5.927], [-2.101, -2.081, 5.923], [-4.197, -10.438, 7.634], [-4.148, -2.059, 7.648], [-8.333, -6.295, 7.651], [-8.342, -2.096, 7.648], [-4.177, -6.256, 7.655], [-8.323, -10.433, 7.688], [-11.201, -12.504, 8.697], [-2.864, -8.371, 8.714], [-2.902, -4.164, 8.802], [-7.088, -4.199, 8.804], [-7.159, -12.525, 9.014], [-7.149, -8.34, 9.016], [-5.812, -2.068, 10.496], [-10.01, -6.293, 10.528], [-9.938, -10.433, 10.512], [-5.691, -10.433, 10.686], [-1.538, -2.163, 10.598], [-5.718, -6.19, 10.613], [-12.123, -12.53, 11.16], [-3.783, -8.349, 11.189], [-3.828, -4.084, 11.285], [-8.02, -4.283, 11.28], [-3.972, -0.011, 11.533], [-8.154, -8.333, 11.548], [-1.703, -0.226, 13.069], [-5.899, -8.118, 13.105], [-11.098, -10.476, 13.192], [-6.223, -3.44, 13.158], [-2.127, -5.012, 13.239], [-3.643, -2.384, 13.726], [-7.842, -5.976, 13.724], [-8.019, -10.438, 13.716], [-7.301, -0.766, 13.784], [-3.138, -7.689, 13.857], [-5.106, -10.4, 14.798], [-4.967, -5.454, 15.037], [-9.209, -2.906, 15.004], [-4.87, -0.358, 15.453], [-9.028, -8.029, 15.543], [-6.075, -7.984, 16.045], [-2.06, -5.437, 16.138], [-6.349, -3.021, 16.042], [-1.857, -0.33, 15.975], [-10.648, -10.492, 16.107], [-7.653, -5.532, 17.255], [-3.506, -2.87, 16.81], [-7.503, -0.447, 17.411], [-7.674, -10.447, 16.738], [-3.294, -8.005, 17.37], [-5.042, -10.481, 18.239], [-8.8, -8.076, 18.377], [-4.819, -5.513, 18.147], [-9.165, -2.88, 18.082], [-4.588, -0.365, 18.206], [-6.151, -7.975, 19.713], [-2.095, -5.386, 19.353], [-6.243, -3.015, 18.932], [-1.944, -0.404, 19.606], [-10.485, -10.593, 19.166], [-7.281, -0.665, 20.43], [-7.747, -10.56, 20.507], [-3.239, -8.038, 20.354], [-7.629, -5.357, 20.369], [-3.698, -2.794, 20.429]]}}, {"contact_face": "(110)", "contact_strains_percent": [3.9, -5.1], "area_angstrom2": 87.2, "formula": "As26Au25Er31Ga40Sb20", "electron_barrier_eV": -0.02, "hole_barrier_eV": 0.43, "interface_energy_J_per_m2": 0.01, "depth_of_the_deepest_atom_whose_bonding_differs_from_the_bulks_angstrom": 4.4, "k_mesh": [6, 2, 1], "largest_force_eV_per_angstrom": 0.049, "relaxation_settled": true, "thickest_mixed_layer_angstrom": 3.6, "contact_atoms": 56, "contact_atoms_over_3.6_angstrom_from_the_semiconductors": 28, "structure_from_the_learned_potential": {"lattice_angstrom": [[4.176, 4.176, 0.0], [-12.527, 8.351, 0.0], [-5.882, -0.02, 40.018]], "species": ["Au", "Au", "Au", "Au", "Er", "Er", "Au", "Er", "Er", "Er", "Au", "Au", "As", "As", "As", "As", "Er", "Er", "Er", "Er", "Ga", "As", "Ga", "Ga", "Ga", "Er", "Ga", "Sb", "Sb", "Sb", "Sb", "Sb", "Ga", "Ga", "Ga", "Ga", "Ga", "As", "As", "As", "As", "As", "Ga", "Ga", "Ga", "Ga", "Ga", "Sb", "Sb", "Sb", "Sb", "Sb", "Ga", "Ga", "Ga", "Ga", "Ga", "As", "As", "As", "As", "As", "Ga", "Ga", "Ga", "Ga", "Ga", "Sb", "Sb", "Sb", "Sb", "Sb", "Ga", "Ga", "Ga", "Ga", "Ga", "As", "As", "As", "As", "As", "Ga", "Ga", "Ga", "Ga", "Ga", "Sb", "Sb", "Sb", "Sb", "Sb", "Ga", "Ga", "Er", "Ga", "Ga", "Ga", "As", "As", "As", "As", "Er", "Er", "Er", "As", "Er", "Er", "Au", "As", "Au", "Au", "Er", "Er", "Au", "Au", "Er", "Er", "Er", "Au", "Au", "Au", "Er", "Au", "Er", "Au", "Er", "Au", "Er", "Au", "Er", "Au", "Er", "Au", "Er", "Au", "Er", "Au", "Er", "Au", "Er", "Au"], "cartesian_positions_angstrom": [[-1.473, 8.21, -17.656], [-8.315, 9.474, -17.135], [1.181, 1.611, -16.588], [-1.918, 3.36, -16.293], [-6.695, 7.039, -16.998], [-3.494, 5.98, -16.761], [-4.456, 8.939, -17.958], [-0.057, 5.646, -16.691], [-10.188, 7.058, -16.436], [3.077, 3.809, -16.208], [-5.911, 4.939, -15.07], [-8.833, 9.036, -14.332], [-4.743, 8.719, -15.4], [1.808, 5.468, -14.395], [-1.941, 5.359, -14.275], [-11.616, 8.229, -14.145], [0.133, 2.864, -13.794], [-8.156, 6.394, -13.388], [-4.036, 3.168, -13.287], [-4.242, 6.867, -13.279], [-9.371, 11.196, -12.787], [-6.254, 4.589, -12.473], [-6.634, 9.166, -12.86], [2.072, 4.986, -11.794], [-2.05, 4.75, -11.683], [-10.454, 8.388, -11.616], [-6.261, 6.865, -11.208], [-0.002, 2.033, -10.522], [-0.034, 6.109, -10.414], [-8.201, 10.361, -10.388], [-8.571, 6.324, -10.159], [-3.915, 6.332, -10.147], [-0.026, -0.048, -8.76], [-4.214, 4.118, -8.714], [-0.007, 4.047, -8.735], [-4.134, 8.399, -8.559], [-8.344, 8.393, -8.57], [-10.484, 8.411, -7.292], [-2.051, 8.372, -7.242], [-6.249, 8.386, -7.233], [2.078, 4.155, -7.346], [-2.096, 4.124, -7.346], [-6.268, 10.496, -5.898], [-2.085, 6.23, -5.922], [-6.256, 6.286, -5.881], [-10.444, 10.466, -5.905], [-2.089, 2.071, -5.928], [-8.351, 6.264, -4.326], [0.0, 6.264, -4.326], [-4.176, 6.264, -4.326], [-8.351, 10.439, -4.326], [0.0, 2.088, -4.326], [-8.351, 8.351, -2.748], [-4.176, 4.176, -2.748], [-4.176, 8.351, -2.748], [0.0, 0.0, -2.748], [0.0, 4.176, -2.748], [-10.439, 8.351, -1.374], [-2.088, 8.351, -1.374], [-6.264, 8.351, -1.374], [2.088, 4.176, -1.374], [-2.088, 4.176, -1.374], [-6.264, 10.439, 0.0], [-2.088, 6.264, 0.0], [-6.264, 6.264, 0.0], [-10.439, 10.439, 0.0], [-2.088, 2.088, 0.0], [-8.351, 6.264, 1.579], [0.0, 6.264, 1.579], [-4.176, 6.264, 1.579], [-8.351, 10.439, 1.579], [0.0, 2.088, 1.579], [-8.351, 8.351, 3.158], [-4.176, 4.176, 3.158], [-4.176, 8.351, 3.158], [0.0, 0.0, 3.158], [0.0, 4.176, 3.158], [-10.439, 8.351, 4.531], [-2.088, 8.351, 4.531], [-6.264, 8.351, 4.531], [2.088, 4.176, 4.531], [-2.088, 4.176, 4.531], [-6.287, 10.422, 5.91], [-2.058, 6.237, 5.904], [-6.268, 6.285, 5.812], [-10.382, 10.449, 5.916], [-2.041, 2.094, 5.981], [-4.2, 6.231, 7.428], [-0.007, 6.128, 7.591], [-8.294, 6.587, 7.368], [0.085, 2.015, 7.674], [-8.404, 10.089, 7.602], [3.43, 3.875, 8.987], [-4.041, 8.555, 8.61], [-10.399, 7.789, 9.34], [-4.264, 4.151, 9.021], [1.017, 4.155, 9.146], [-7.737, 7.79, 10.552], [-5.81, 9.158, 10.186], [-6.451, 4.438, 10.328], [-2.672, 4.198, 10.948], [1.326, 4.197, 11.764], [-0.638, 1.896, 10.939], [-8.913, 10.736, 12.366], [-4.594, 6.625, 11.107], [-10.962, 8.575, 12.1], [-0.676, 6.299, 11.332], [-9.14, 6.181, 12.699], [-2.824, 8.143, 12.919], [-7.112, 8.33, 13.101], [-4.053, 4.341, 13.315], [-0.823, 3.588, 13.289], [-11.815, 9.69, 14.644], [-2.791, 1.682, 14.63], [2.98, 3.202, 15.239], [-7.783, 5.177, 15.441], [-5.356, 6.831, 14.85], [-8.523, 8.497, 15.602], [-6.089, 2.636, 15.271], [-3.904, 4.46, 16.065], [-0.995, 4.085, 15.899], [-10.768, 6.603, 15.295], [-5.891, 4.634, 18.349], [-3.916, 6.939, 17.653], [-2.294, 4.346, 18.519], [-4.315, 2.184, 17.816], [-9.34, 5.541, 17.744], [-6.87, 7.302, 17.683], [-8.103, 11.397, 17.824], [-10.455, 9.465, 17.552], [1.153, 3.787, 17.689], [-0.932, 1.564, 17.259], [-2.243, 6.763, 21.347], [-4.246, 4.599, 20.981], [-3.327, 1.479, 20.625], [-1.29, 3.73, 21.29], [-5.338, 7.595, 20.392], [-7.679, 5.742, 20.604], [-8.763, 8.468, 19.74], [-10.843, 6.368, 20.483], [0.148, 1.358, 20.198], [2.615, 3.065, 20.386]]}, "structure_relaxed_in_r2scan": {"lattice_angstrom": [[4.176, 4.176, 0.0], [-12.527, 8.351, 0.0], [-5.805, 0.053, 39.713]], "species": ["Au", "Au", "Au", "Au", "Er", "Er", "Au", "Er", "Er", "Er", "Au", "Au", "As", "As", "As", "As", "Er", "Er", "Er", "Er", "Ga", "As", "Ga", "Ga", "Ga", "Er", "Ga", "Sb", "Sb", "Sb", "Sb", "Sb", "Ga", "Ga", "Ga", "Ga", "Ga", "As", "As", "As", "As", "As", "Ga", "Ga", "Ga", "Ga", "Ga", "Sb", "Sb", "Sb", "Sb", "Sb", "Ga", "Ga", "Ga", "Ga", "Ga", "As", "As", "As", "As", "As", "Ga", "Ga", "Ga", "Ga", "Ga", "Sb", "Sb", "Sb", "Sb", "Sb", "Ga", "Ga", "Ga", "Ga", "Ga", "As", "As", "As", "As", "As", "Ga", "Ga", "Ga", "Ga", "Ga", "Sb", "Sb", "Sb", "Sb", "Sb", "Ga", "Ga", "Er", "Ga", "Ga", "Ga", "As", "As", "As", "As", "Er", "Er", "Er", "As", "Er", "Er", "Au", "As", "Au", "Au", "Er", "Er", "Au", "Au", "Er", "Er", "Er", "Au", "Au", "Au", "Er", "Au", "Er", "Au", "Er", "Au", "Er", "Au", "Er", "Au", "Er", "Au", "Er", "Au", "Er", "Au", "Er", "Au", "Er", "Au"], "cartesian_positions_angstrom": [[-1.444, 8.101, -17.569], [-8.217, 9.455, -17.078], [1.344, 1.551, -16.51], [-1.85, 3.366, -16.119], [-6.609, 6.995, -16.924], [-3.443, 5.818, -16.785], [-4.38, 8.832, -17.75], [-0.004, 5.625, -16.619], [-10.096, 7.067, -16.477], [3.156, 3.809, -16.168], [-5.875, 4.93, -15.031], [-8.817, 8.963, -14.316], [-4.971, 8.708, -15.182], [1.826, 5.451, -14.348], [-1.92, 5.397, -14.213], [-11.56, 8.16, -14.098], [0.212, 2.714, -13.856], [-8.198, 6.368, -13.36], [-4.027, 3.183, -13.312], [-4.188, 6.858, -13.253], [-9.396, 11.107, -12.839], [-6.234, 4.608, -12.464], [-6.684, 9.212, -12.8], [2.04, 4.9, -11.736], [-2.094, 4.714, -11.635], [-10.462, 8.344, -11.567], [-6.276, 6.908, -11.233], [0.001, 2.04, -10.57], [-0.068, 6.139, -10.433], [-8.244, 10.389, -10.375], [-8.572, 6.341, -10.139], [-3.939, 6.365, -10.144], [-0.053, -0.012, -8.767], [-4.241, 4.137, -8.74], [-0.016, 4.069, -8.763], [-4.148, 8.417, -8.548], [-8.342, 8.411, -8.566], [-10.492, 8.416, -7.302], [-2.061, 8.381, -7.234], [-6.256, 8.4, -7.217], [2.059, 4.169, -7.34], [-2.109, 4.125, -7.362], [-6.267, 10.509, -5.898], [-2.087, 6.228, -5.934], [-6.255, 6.292, -5.878], [-10.447, 10.471, -5.91], [-2.093, 2.077, -5.932], [-8.351, 6.264, -4.326], [0.0, 6.264, -4.326], [-4.176, 6.264, -4.326], [-8.351, 10.439, -4.326], [0.0, 2.088, -4.326], [-8.351, 8.351, -2.748], [-4.176, 4.176, -2.748], [-4.176, 8.351, -2.748], [0.0, 0.0, -2.748], [0.0, 4.176, -2.748], [-10.439, 8.351, -1.374], [-2.088, 8.351, -1.374], [-6.264, 8.351, -1.374], [2.088, 4.176, -1.374], [-2.088, 4.176, -1.374], [-6.264, 10.439, 0.0], [-2.088, 6.264, 0.0], [-6.264, 6.264, 0.0], [-10.439, 10.439, 0.0], [-2.088, 2.088, 0.0], [-8.351, 6.264, 1.579], [0.0, 6.264, 1.579], [-4.176, 6.264, 1.579], [-8.351, 10.439, 1.579], [0.0, 2.088, 1.579], [-8.351, 8.351, 3.158], [-4.176, 4.176, 3.158], [-4.176, 8.351, 3.158], [0.0, 0.0, 3.158], [0.0, 4.176, 3.158], [-10.439, 8.351, 4.531], [-2.088, 8.351, 4.531], [-6.264, 8.351, 4.531], [2.088, 4.176, 4.531], [-2.088, 4.176, 4.531], [-6.314, 10.416, 5.93], [-2.058, 6.237, 5.917], [-6.279, 6.286, 5.822], [-10.37, 10.435, 5.939], [-2.044, 2.113, 6.007], [-4.207, 6.281, 7.434], [-0.007, 6.161, 7.622], [-8.328, 6.567, 7.364], [0.092, 1.978, 7.686], [-8.406, 10.1, 7.658], [3.483, 3.892, 9.068], [-4.107, 8.572, 8.689], [-10.36, 7.74, 9.438], [-4.297, 4.222, 9.02], [1.043, 4.149, 9.075], [-7.705, 7.532, 10.586], [-5.839, 9.189, 10.332], [-6.455, 4.546, 10.325], [-2.654, 4.241, 10.893], [1.273, 4.253, 11.668], [-0.616, 1.938, 10.97], [-8.986, 10.854, 12.337], [-4.629, 6.678, 11.28], [-10.921, 8.619, 12.142], [-0.653, 6.351, 11.307], [-9.243, 6.086, 12.894], [-2.735, 8.198, 12.919], [-7.066, 8.086, 13.07], [-3.96, 4.386, 13.234], [-0.981, 3.493, 13.271], [-11.885, 9.73, 14.699], [-2.809, 1.529, 14.627], [2.928, 3.187, 15.196], [-7.691, 5.067, 15.486], [-5.339, 6.75, 14.892], [-8.396, 8.593, 15.501], [-6.073, 2.576, 15.188], [-3.894, 4.433, 15.952], [-0.946, 4.039, 15.871], [-10.799, 6.884, 15.37], [-5.888, 4.587, 18.195], [-3.923, 6.947, 17.511], [-2.302, 4.505, 18.374], [-4.115, 2.169, 17.615], [-9.366, 5.618, 17.634], [-6.856, 7.29, 17.615], [-8.205, 11.386, 17.791], [-10.479, 9.4, 17.394], [1.068, 3.656, 17.77], [-1.053, 1.504, 17.239], [-2.144, 6.798, 21.292], [-4.153, 4.642, 20.8], [-3.187, 1.66, 20.454], [-1.11, 3.812, 21.034], [-5.27, 7.517, 20.158], [-7.672, 5.741, 20.346], [-8.716, 8.509, 19.61], [-10.773, 6.358, 20.288], [0.249, 1.249, 20.103], [2.504, 3.144, 20.44]]}}], "notes_on_the_results": {"notes": ["in cells 1, 2 and 3 the two interfaces together are rich in the semiconductor's anions, as the search could choose among a face's endings and add atoms; a real contact with fewer to draw on could have another barrier", "at electron barriers under 0.19 eV the Fermi level is inside r²SCAN's own conduction band, whose electrons may hold the barrier up", "in all of its cells the two crystals have mixed, so the interface isn't abrupt: the barrier there is that of the mixed layer found, and not of the contact's own crystal and face, and the interface energy includes the heat of that reaction, as far as this thin cell and short search let it go", "the search could add or remove atoms at the chemical potentials given, as if from a reservoir, and the interface energy includes what that gained; had the two crystals been their only source, with pure elements left over or the alloy's proportions shifted, the same cells would give 0.52 J/m², or less if those elements reacted in turn", "in cell 3 the thin contact has sheared, changed its structure or lost its order, as most atoms in its middle have left its crystal's sites, and the interface energy includes what that gained", "along (001) this ordered alloy is a stack of pure planes, and the search tried only three of each face's four endings, so which parent compound's layer meets the contact, and a surplus of up to a plane, may come from that limit or from only a slight preference", "the bulk lattices, and any relaxation that isn't's, with its printed forces, are from older builds, which hold a lanthanide's 4f shell in the core by other PAW files: pslibrary's, with an added f projector"]}, "run_times": ["structure search with the learned potential PET-MAD, 6 runs (114 to 180 atoms): 452 to 882 s each on 16 vCPUs (AMD EPYC).", "r²SCAN relaxation in our DFT code, 2 runs (114 to 142 atoms): 239 to 346 s each on 16 vCPUs (Intel Xeon).", "r²SCAN relaxation in our DFT code (170 atoms): 188 s on 60 vCPUs (AMD EPYC).", "structure search with the learned potential PET-MAD (144 atoms): 727 s on 16 vCPUs (AMD EPYC).", "r²SCAN single point of a contact's cell in our DFT code, 3 runs (114 to 170 atoms): 87 to 142 s each on 32 vCPUs (AMD EPYC).", "r²SCAN single point of the bulk semiconductor in our DFT code (4 atoms): 8 s on 16 vCPUs (Intel Xeon).", "r²SCAN single points of the bulk references in our DFT code, 4 runs (1 to 4 atoms): 3 to 8 s each on 8 vCPUs (AMD EPYC, Intel Xeon).", "r²SCAN single points of the bulk references in our DFT code, 3 runs (2 to 4 atoms): 4 to 5 s each on 16 vCPUs (AMD EPYC, Intel Xeon)."]}